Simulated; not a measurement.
{"formula": "Mg3Cr3O8", "space_group": "R-3m", "property": "magnetic ordering temperature, exchange couplings and magnons", "method": {"name": "r²SCAN linear response, with a classical Monte Carlo", "program": "The DFT code and UppASD 6.0.2"}, "notes": ["The spins are turned slightly, with all the electrons free to relax, and the energy is mapped on E = −Σ J e·e over pairs of unit vectors, so a positive J favours parallel spins.", "The response leaves out the U with which the crystal was relaxed.", "The Curie–Weiss temperature is much rougher than an ordering temperature, and can have the wrong sign where couplings compete.", "A coupling's neighbours are the number of such pairs that an atom of its first site has, on average.", "The remaining notes are on the crystal's structure and ground state.", "r²SCAN+U can choose the wrong magnetic order, or give one to a crystal that really has none."], "caution": "Some of these results are doubtful; see the notes after them.", "values": {"curie_temperature_K": 108, "mean_field_temperature_K": 155, "curie_weiss_temperature_K": 155, "model_keeps_the_order": true, "magnon_bandwidth_meV": 44, "spin_wave_stiffness_meV_Å2": 66, "exchange_stiffness_pJ_per_m": 1.5, "mean_spins_with_what_they_induce_μB": {"Cr": 2.67}, "chief_couplings": [{"pair": "Cr–Cr", "distance_Å": 2.95, "neighbours": 4, "J_meV": 8.1}, {"pair": "Cr–Cr", "distance_Å": 5.1, "neighbours": 4, "J_meV": 0.9}, {"pair": "Cr–Cr", "distance_Å": 5.1, "neighbours": 4, "J_meV": 0.2}, {"pair": "Cr–Cr", "distance_Å": 5.89, "neighbours": 4, "J_meV": 1.0}, {"pair": "Cr–Cr", "distance_Å": 5.89, "neighbours": 4, "J_meV": -0.4}, {"pair": "Cr–Cr", "distance_Å": 5.89, "neighbours": 4, "J_meV": 0.0}]}, "structure": {"cell": {"a": 5.9, "c": 14.407}, "sites": [["Mg", "3a", 0, 0, 0], ["Mg", "6c", 0, 0, 0.3789], ["Cr", "9d", 0.5, 0, 0.5], ["O", "6c", 0, 0, 0.2405], ["O", "18h", 0.1531, 0.8469, 0.0924]], "relaxed_in": "r²SCAN+U (U = 1 eV on Cr)", "starting_structure": "a calculated one from the Alexandria database"}, "ground_state": {"method": "r²SCAN+U", "program": "dft", "energy_above_hull_meV_per_atom": 19, "magnetic_order": "ferromagnetic"}, "notes_on_the_results": {"notes": ["An oxide or a halide without a gap is often a false metal, whose couplings can be far from the real crystal's.", "In this calculation it is a metal.", "All of one atom's couplings add up to: Cr +40.1 meV. The model fades them out between 12 and 24 Å, and each sum is of the faded ones, though the chief couplings are given whole.", "In the model this order is stable against every small turn, so no spiral, canting or other order lies lower.", "The magnons are from linear spin-wave theory without anisotropy. The higher magnons would be broadened by the electrons' spin flips.", "The response is on a k-mesh of 729 points, with a smearing of 0.1 eV. The DFT code warned that this smearing is too wide for a gap on that mesh, so the couplings may be far from those at 0 K.", "A metal's distant couplings converge slowly. In our test on 142 metals of up to 16 atoms, by the force theorem, a k-mesh 1.5 times as fine, with the couplings faded out by 36 Å, changed the mean-field temperature by a median 1%. It changed those stiffnesses and magnon speeds that we would give as values by a median 3%, and one in ten by over 14%, and it reversed the order's stability against small turns in 9 of the metals.", "The remaining notes are on the crystal's structure and ground state.", "The crystal comes out as a metal with its U, which suits insulators: a U favours moments, and an order of charges or orbitals that would open a gap can be missed."]}, "run_times": {"this_property": ["r²SCAN single point (14 atoms, 5×5×5 k-mesh, spin-polarised, light settings): 12 s on 4 vCPUs (AMD EPYC).", "r²SCAN single point with exchange couplings (14 atoms, 9×9×9 k-mesh, spin-polarised): 13 min on 4 vCPUs (Intel Xeon).", "UppASD, classical Heisenberg Monte Carlo temperature scan with the model's ground state and spin waves (3 spins and 1,746 couplings per cell, supercells of some thousands of spins): 6.5 min on 2 vCPUs (Intel Xeon).", "Together these used 65 vCPU-minutes."]}}